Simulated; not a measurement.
{"formula": "FeSi", "space_group": "P2_13", "property": "a calculation that gave no result", "of": {"calculation": "a search for hops in a learned potential", "settings": {"ion": "Fe", "by": "vacancy"}}, "method": {"name": "a search for hops in a learned potential, for the crystal as relaxed in r²SCAN", "program": "UPET 0.3.1, and the DFT code"}, "notes": ["The remaining notes are on the crystal's structure and ground state.", "r²SCAN can give a metal moments that are too large, or that the real one lacks, and can choose the wrong order."], "caution": "The crystal's structure or ground state is in some doubt; see the notes after the results.", "structure": {"cell": {"a": 4.445}, "sites": [["Fe", "4a", 0.1109, 0.1109, 0.1109], ["Si", "4a", 0.4052, 0.4052, 0.4052]], "relaxed_in": "r²SCAN", "starting_structure": "a calculated one from the Materials Project"}, "ground_state": {"method": "r²SCAN", "program": "dft", "energy_above_hull_meV_per_atom": 0, "magnetic_order": "antiferromagnetic", "kind_of_order_is_decided_in_this_method": false}, "notes_on_the_results": {"notes": ["No barrier is given for Fe by vacancies, since the lowest path that was found between Fe's own sites needs a hop of 2.73 Å, while Si's lie 2.27 Å from them, so that a cycle of jumps through those, which isn't tried, may be lower. So DFT had no sound path to calculate. The search ran in the learned potential PET-OMat, in a supercell of 64 atoms that repeats every 8.9 Å, with the crystal's lattice held. The vacancy and its saddles were then relaxed again in a cell of 256 atoms (15.4 Å), whose energies are given. Energies are counted from the vacancy's lowest form. The hop is one of 2.73 Å, with its saddle at 2.94 eV. As the potential relaxes them, without DFT, the hops that it followed to a saddle cross the crystal in all three directions at 2.94 eV, which fails a check and may be far off. That figure doesn't count as a value. Every barrier, place, length and energy here, but the perfect crystal's, comes from structures that the learned potential relaxed and DFT didn't. Within one search, any second potential only recalculates the energies, with no atom moved, and its figures aren't given here.", "The remaining notes are on the crystal's structure and ground state.", "The magnetic order is undecided, since the lowest states are too close to rank with confidence.", "In its magnetic order, a distortion strains the crystal by up to 1.5% and shifts atoms by up to 0.05 Å, which is averaged out in the structure that is given."]}, "run_times": {"this_calculation": ["The learned potential PET-OMat, relaxations and nudged elastic bands for a vacancy's hops, then single points of the smaller cell in MACE-MPA-0 (63 atoms, at least 1 path, minima and saddles relaxed again with 255 atoms): 59 s on 16 vCPUs (AMD EPYC)."]}}